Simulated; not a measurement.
{"formula": "In2HfSe3", "space_group": "P2_1/m", "property": "relaxed structure and formation energy", "method": {"name": "r²SCAN+rVV10", "program": "dft", "known_error": "On crystals of molecules or chains in our tests, it missed measured formation enthalpies by 0.07 eV per atom and volumes by 3% on average. Its competing phases and elements may have used any of our builds. Put on one zero, their energies agreed within 0.13 meV per atom in nine of ten, but about one magnetic run in fifty ended in another state."}, "notes": ["The values with spin–orbit coupling rest on a further run, with no atom moved. All the others leave it out.", "The hull is built from a list of measured and predicted phases of these elements, in the same method. Most of those were relaxed by a learned potential and then loosely by DFT, which in a few left the potential's cell as it was.", "In our tests the cohesive energies of 22 transition metals missed by 0.4 eV per atom on average, and a compound carries its elements' errors in proportion.", "A label such as In1 counts that element's sites, in the structure's order.", "The formation energy is relative to fcc In, hcp Hf and trigonal Se."], "caution": "Some of these results are doubtful; see the notes after them.", "structure": {"cell": {"a": 9.223, "b": 3.823, "c": 9.285, "beta": 100.01}, "sites": [["In", "2e", 0.0029, 0.25, 0.1811], ["In", "2e", 0.7529, 0.25, 0.5551], ["Hf", "2e", 0.4044, 0.25, 0.8272], ["Se", "2e", 0.1468, 0.25, 0.6587], ["Se", "2e", 0.4979, 0.25, 0.3292], ["Se", "2e", 0.679, 0.25, -0.0015]], "relaxed_in": "r²SCAN+rVV10", "before_relaxation": {"source": "a guess, made by putting other elements into another crystal's structure, and relaxing or resizing it with learned potentials", "space_group": "P2_1/m", "cell": {"a": 8.233, "b": 3.875, "c": 10.667, "beta": 97.88}, "sites": [["In", "2e", 0.0463, 0.25, 0.1603], ["In", "2e", 0.7504, 0.25, 0.4928], ["Hf", "2e", 0.4181, 0.25, 0.8359], ["Se", "2e", 0.1331, 0.25, 0.6923], ["Se", "2e", 0.4556, 0.25, 0.2912], ["Se", "2e", 0.6898, 0.25, 0.0154]]}}, "values": {"formation_energy_eV_per_atom": -0.944, "energy_above_hull_meV_per_atom": 47, "cohesive_energy_eV_per_atom": 4.29, "band_gap_eV": 0.09, "gap_is_direct": false, "least_direct_gap_eV": 0.4, "density_g_per_cm3": 6.64, "volume_Å3_per_atom": 26.87, "magnetic_order": "none", "formation_energy_with_spin_orbit_eV_per_atom": -0.939, "band_gap_with_spin_orbit_eV": 0.06, "least_direct_gap_with_spin_orbit_eV": 0.4, "dimensions_of_bonding": 1, "is_polar": false, "nearest_neighbours_Å": {"Hf–Se": 2.61, "In–Se": 2.87}, "neighbours": {"In1": "3 Se (2 at 2.91 and 1 at 3.17 Å) and 2 In at 3.58 Å [InSe₃, with angles of 78 and 82°]", "In2": "6 Se at 2.87 to 3.59 Å and 2 In at 3.58 Å [1 more Se at 4.29 Å]", "Hf": "6 Se at 2.61 to 2.75 Å [HfSe₆ octahedron]", "Se1": "1 Hf at 2.61 Å and 4 In (2 at 2.91 and 2 at 3.02 Å)", "Se2": "2 Hf at 2.65 Å and 3 In (1 at 2.87 and 2 at 3.32 Å)", "Se3": "3 Hf (2 at 2.70 and 1 at 2.75 Å) and 1 In at 3.17 Å"}, "shortest_distances_of_other_pairs_Å": {"Hf–Hf": 3.82}, "lowest_mixture_of_other_formulas": [{"formula": "HfSe2", "space_group": "P-3m1", "share_of_atoms": 0.5, "formation_energy_eV_per_atom": -1.545, "structure_is_from": "the Materials Project"}, {"formula": "InSe", "space_group": "R3m", "share_of_atoms": 0.333, "formation_energy_eV_per_atom": -0.654, "structure_is_from": "the Materials Project"}, {"formula": "In", "share_of_atoms": 0.167}], "energy_above_that_mixture_meV_per_atom": 47}, "notes_on_the_results": {"notes": ["DFT reaches this structure both by itself and after a learned potential has taken the relaxation's first steps. No distortion of lower symmetry was looked for, except any that an order of spins or orbitals brings, so the crystal may be unstable against one.", "With a gap as narrow as this crystal's, r²SCAN+rVV10 can put the wrong valley lowest, as it does in Ge.", "The crystal's relaxation moved far from the starting structure.", "Through its 3 Se, In1 shares edges with 1 In and 2 Hf, and corners with 6 In (In–Se–In 66 to 168°) and 1 Hf. Through its 6 Se, In2 shares edges with 7 In and 3 Hf, and corners with 4 In (In–Se–In 66 to 168°) and 3 Hf. Through its 6 Se, Hf shares edges with 5 In and 4 Hf, and corners with 4 In.", "The strongest bonds, judged by their lengths, form chains, and the shortest contact between those is In–Se at 3.32 Å.", "No moments survive from a start with parallel spins.", "The band gap is indirect, from a point near k = (0.24, 0, −0.52) to a point near k = (0.49, 0.46, −0.47). The least direct gap lies at a point near k = (0.27, 0, −0.53). Here k is in the reciprocal axes of the conventional cell.", "In r²SCAN+rVV10, a gap as narrow as this crystal's is often half the real one, or less."]}, "run_times": {"relaxation_and_ground_state": ["The learned potential PET-MAD, first guess at the structure, which DFT may not use (12 atoms): 13 s on 4 vCPUs (Intel Xeon).", "r²SCAN+rVV10 single point, 4 runs (12 atoms): from 16 s (48 k-points, light settings) to 32 s (30 k-points, spin-polarised) on 4 vCPUs (Intel Xeon), summing to 99 s.", "r²SCAN+rVV10 single point, 3 runs (12 atoms): from 5 s to 12 s (both of those: 128 k-points) on 16 vCPUs, summing to 22 s.", "r²SCAN+rVV10 relaxation, 4 runs (12 atoms): from 3 s (30 k-points, 2 steps) to 89 s (70 k-points, 12 steps) on 16 vCPUs, summing to 2.0 min.", "r²SCAN+rVV10 single point with band energies, 3 runs (12 atoms, 72 k-points): from 6 s (bands at 37 k-points) to 10 s (bands at 136 k-points) on 16 vCPUs (AMD EPYC), summing to 24 s.", "r²SCAN+rVV10+SOC single point with band energies (12 atoms, 48 k-points, bands at 17 k-points): 28 s on 16 vCPUs (Intel Xeon).", "Together these used 59 vCPU-minutes."]}}